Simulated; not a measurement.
{"material": "amorphous Ta₆₅Al₂₇Ti₈ oxide", "nominal_atomic_percent": {"Al": 8.46, "O": 68.65, "Ta": 20.38, "Ti": 2.51}, "how_its_cells_were_made": "The learned potential PET-MAD-S 1.6 cooled 6 melts of about 100 atoms (starting temperature 3800 to 4400 K) at 84 to 98 K/ps, with its pressure corrected to DFT's, to 45% of their starting temperature, and then to 300 K in a few ps. VASP, in r²SCAN+rVV10 without spin, then relaxed each glass's atoms and volume at 0 K. Springs kept the hot anions from pairing. So fast a quench leaves more disorder than a real glass has, and the composition may really crystallise or unmix.", "cell": "Number 2 of 6. One cell's values scatter about the glass's.", "atoms_in_the_cell": {"Al": 9, "O": 70, "Ta": 21, "Ti": 2}, "structure": {"method": "A learned potential's quench, last relaxed in r²SCAN+rVV10 by our DFT code.", "cubic_cell_side_angstrom": 10.964, "positions_angstrom": {"Al": [[8.63, 10.11, 2.3], [8.89, 0.04, 10.4], [5.13, 0.11, 8.42], [2.45, 7.15, 3.13], [5.53, 6.79, 2.72], [4.04, 6.8, 0.29], [5.8, 3.96, 5.72], [4.73, 0.79, 0.66], [9.81, 1.6, 2.04]], "O": [[5.65, 3.06, 10.25], [5.49, 8.25, 3.85], [8.97, 7.03, 0.08], [2.56, 9.13, 3.45], [9.67, 0.15, 6.84], [7.47, 4.34, 5.24], [9.59, 9.62, 9.66], [5.97, 0.05, 3.9], [3.44, 0.71, 3.4], [0.43, 5.33, 8.92], [0.68, 10.16, 4.71], [1.59, 10.41, 6.92], [3.65, 1.06, 8.28], [7.84, 10.08, 0.64], [7.14, 6.32, 3.51], [2.55, 6.41, 10.54], [9.56, 3.29, 2.58], [5.47, 2.03, 1.72], [3.82, 7.1, 2.03], [6.55, 7.62, 6.48], [8.06, 0.97, 2.39], [9.14, 6.53, 4.79], [1.24, 5.8, 3.62], [5.12, 5.02, 2.53], [8.88, 8.83, 5.8], [8.25, 0.97, 9.11], [0.58, 7.85, 5.19], [1.66, 5.38, 6.32], [8.73, 2.98, 7.33], [7.83, 1.6, 5.18], [0.62, 2.65, 7.68], [5.47, 10.92, 10.19], [7.03, 8.55, 9.44], [9.63, 5.8, 2.38], [0.61, 2.22, 1.91], [0.74, 5.14, 1.07], [0.38, 7.55, 10.53], [7.4, 4.82, 0.66], [1.13, 7.81, 2.12], [1.14, 3.06, 10.51], [3.15, 7.26, 4.78], [4.93, 9.39, 7.92], [3.13, 4.14, 9.0], [6.26, 7.67, 1.29], [10.4, 4.34, 4.41], [1.13, 0.62, 9.37], [10.11, 5.23, 6.75], [3.96, 9.96, 5.41], [2.15, 3.4, 3.48], [5.64, 3.63, 7.45], [7.15, 3.53, 2.83], [4.78, 5.21, 0.03], [6.5, 5.76, 9.12], [6.35, 0.65, 7.3], [5.19, 2.64, 4.64], [1.33, 10.57, 1.35], [10.14, 0.01, 2.88], [10.03, 0.99, 0.36], [9.2, 4.13, 9.65], [4.57, 5.17, 5.51], [9.96, 8.76, 1.97], [4.72, 8.04, 10.21], [10.93, 8.46, 7.59], [2.71, 7.98, 7.05], [8.87, 6.68, 8.55], [2.54, 1.88, 5.9], [4.91, 10.12, 1.53], [7.86, 9.12, 3.5], [4.42, 6.29, 8.02], [3.11, 1.31, 0.33]], "Ta": [[6.14, 9.1, 0.13], [8.15, 5.62, 10.04], [5.73, 7.8, 8.22], [1.7, 4.84, 10.12], [8.13, 1.19, 7.26], [2.33, 9.09, 5.58], [1.94, 1.13, 7.63], [0.09, 6.02, 5.28], [0.65, 9.68, 2.76], [3.3, 6.22, 6.39], [8.46, 4.75, 3.71], [7.58, 7.82, 4.78], [1.26, 1.26, 0.17], [10.54, 7.0, 1.26], [5.03, 4.34, 9.05], [4.52, 9.93, 3.53], [6.82, 1.73, 3.67], [10.24, 3.9, 8.0], [10.12, 7.97, 9.18], [5.83, 3.93, 1.23], [0.5, 4.03, 2.7]], "Ti": [[10.42, 9.59, 6.19], [3.3, 2.22, 4.32]]}}, "density": {"method": "The volume that VASP's r²SCAN+rVV10 gave after the learned potential's quench.", "known_error": "It was 4% from the measured density (root mean square) in 45 oxide glasses and dense films.", "g_per_cm3": 6.63}, "thermal_conductivity": {"method": "Calculated by the harmonic theory of Allen and Feldman, in r²SCAN+rVV10 without spin, by our plane-wave PAW DFT code. That relaxed the cell's atoms again at its volume, to 0.003 eV/Å, and found its force constants by perturbation theory, at 500 eV and Γ. They were interpolated to 4×4×4 wavevectors, with the long-ranged forces of the Born charges. A mode's diffusivity sums its couplings to the others by the heat flux, and we gave that sum's delta function a Gaussian's standard deviation of 1.2 meV, which is four spacings of the lower half of the modes. The modes have Bose–Einstein statistics, and the structure is frozen at every temperature. Anharmonicity, the long free paths of sound waves, any electrons' heat and a film's interfaces are left out.", "known_error": "It usually reads low, and it failed its check on films. For about 55 bulk oxide glasses at room temperature, it gave a median 0.8 of the measured value, and 0.65 to 1.1 for eight in ten. About a quarter of those were measured as diffusivities, which we multiplied by our own heat capacities. For 19 oxide and nitride films the median was 0.8 too, but that range was 0.5 to 1.6, and it predicted the changes between one laboratory's films no better than assuming none. In–Zn and In–Ga–Zn oxides read 0.45 to 0.75, and no oxide of Hf or Zr could be checked. Other temperatures are nearly unchecked, and the cold values can be much lower still, as Si₃N₄'s was at 100 K.", "at_300_k_w_per_m_k": 0.741, "along_x_y_and_z_at_300_k_w_per_m_k": [0.793, 0.693, 0.739], "by_temperature_w_per_m_k": {"100 K": 0.357, "150 K": 0.497, "200 K": 0.603, "250 K": 0.682, "300 K": 0.741, "400 K": 0.821, "500 K": 0.867, "600 K": 0.897}}, "dielectric_response": {"method": "Perturbation theory in r²SCAN+rVV10 by our DFT code, on a shifted 2×2×2 mesh, with the ions' part from the harmonic modes at Γ. One soft mode can dominate that part in a cell.", "known_error": "These weren't themselves checked against measurements. In 356 oxide cells both constants were a median 2% above those of a method in VASP, whose static constant erred by about 25% against measured oxides. That one was 1.6 to 1.8 times too high for five of nine films with much La or Zr, and only 0.4 to 0.6 of the four highest measured constants, those of Nb₂O₅, SrTa₂O₆, LaLuO₃ and a bismuth borate.", "electronic_dielectric_constant": 4.02, "static_dielectric_constant": 15.3, "mean_born_charges_e": {"Al": 3.28, "O": -2.32, "Ta": 5.86, "Ti": 4.87}}, "run_times": ["r²SCAN+rVV10 relaxation, perturbation theory with a field and Allen–Feldman sums in our DFT code (102 atoms): 561 s on 16 vCPUs (AMD EPYC)."]}